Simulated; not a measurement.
{"formula": "Ca2Ir5Si4", "space_group": "Fmmm", "property": "orbital make-up of the electronic states", "method": {"name": "r²SCAN, with Löwdin's projections of the states", "program": "our DFT code", "known_error": "In our tests on 61 crystals, our DFT code and VASP agreed within 0.05 eV on a centre and 1 point on a share nine times in ten, but another choice of orbitals often changes a share by 10 to 60% of itself, and typically moves a centre by 0.1 eV, or by 0.3 for an early metal's d and 0.7 for a metal's p."}, "notes": ["Our DFT code projects the states on free atoms' orbitals, made orthogonal by Löwdin's method, and our own script averages over energy, so counts and shares are approximate.", "A shell's centre is the mean energy of the middle 80% of its filled states, over all its element's atoms, and its marks are the means around their 10% and 90% points. Its count includes its share of the bonds, so a formally empty shell has one too.", "Energies are from the Fermi level, and states are counted down to −12 eV, or −17 for Si 3p. A shell may have gaps between its marks, so its centre is a mean and needn't be a level. Weight in a distant band can pull a mark far out, and the centre too.", "Densities of states are of both spins, and are converged to about 5%, except beside narrow peaks and in dips. Those at the Fermi level are averaged over about 0.1 eV, so beside a steep edge they take in its tail.", "The rest of the states lies in shells that aren't named, such as most elements' outer s, or in no orbital, as between the atoms. Most metals' empty p shells aren't projected on, so their neighbours' counts and shares take in part of that weight.", "The empty d shell of Ca is projected on for the shares, and not for the counts.", "The d shell of Ca is wide enough to take in part of the neighbours' states, so its weight at the Fermi level can be too high.", "These states are calculated without spin–orbit coupling, which would split Ir 5d."], "structure": {"cell": {"a": 5.624, "b": 9.756, "c": 13.852}, "sites": [["Ca", "8i", 0, 0, 0.3762], ["Ir", "4a", 0, 0, 0], ["Ir", "8e", 0.25, 0.25, 0], ["Ir", "8f", 0.25, 0.25, 0.25], ["Si", "16m", 0, 0.1601, 0.1291]], "relaxed_in": "r²SCAN", "starting_structure": "a calculated one from the Alexandria database"}, "values": {"filled_shells": {"Ir 5d": {"electrons_per_atom": 8.2, "centre_eV": -3.44, "lower_mark_eV": -6.3, "upper_mark_eV": -1.3}, "Si 3p": {"electrons_per_atom": 2.8, "centre_eV": -4.61, "lower_mark_eV": -7.3, "upper_mark_eV": -1.4}}, "states_at_the_fermi_level_per_eV_per_atom": 0.4, "mean_states_per_eV_per_atom_in_ranges_from_the_fermi_level": {"−1.5 to 0 eV": 0.48, "−0.3 to 0 eV": 0.28, "0 to 0.3 eV": 0.37, "0 to 1.5 eV": 0.33}, "shares_at_the_fermi_level_percent": {"Ir 5d": 38, "Si 3p": 23, "Ca 3d": 14, "the rest": 25}, "states_at_the_fermi_level_per_eV_per_atom_of_its_element": {"Ca 3d": 0.31, "Ir 5d": 0.34, "Si 3p": 0.25}}, "ground_state": {"method": "r²SCAN", "program": "our DFT code", "energy_above_hull_meV_per_atom": 96, "magnetic_order": "none"}, "notes_on_the_results": {"notes": ["Within 1.5 eV of the Fermi level the density of states, per eV and atom and averaged over about 0.1 eV, is highest (0.90) at −1.45 eV. Within 1.5 eV of the Fermi level it is lowest (0.22) at −0.25 eV."]}, "run_times": {"this_property": ["Our DFT code, r²SCAN single point with density of states, 2 runs (11 atoms, 8×8×8 k-mesh, 14×14×14 k-mesh for the density of states): 33 to 47 s each on 16 vCPUs.", "Of these, the runs added for the analysis of the shells (methods run: r²SCAN) used 8.8 vCPU-minutes.", "Of these, the runs added for the analysis of the Fermi level (methods run: r²SCAN) used 13 vCPU-minutes.", "A calculation may also rest on runs that weren't added for it."]}}